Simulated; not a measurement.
{"formula": "PdIn6Ga2O8", "space_group": "Fm-3m", "property": "band gap under pressure", "method": {"name": "r²SCAN, from cells of slightly less and more volume with the shape and atoms relaxed, at 0 K", "program": "dft", "known_error": "In our tests of r²SCAN on nine mostly stiff crystals without moments, the gap's dE/d ln V was on average 1.0 eV from the measured one and its dE/dP 7 meV per GPa, though a soft crystal's error per GPa can be many times that."}, "notes": ["The remaining notes are on the crystal's structure and ground state.", "The gap of an oxide of Zn, Cd, In or tetravalent Sn in r²SCAN is often half the real one."], "values": {"gap_slope_with_pressure_meV_per_GPa": 26.2, "gap_slope_with_log_volume_eV": -3.64, "least_direct_gap_slope_with_log_volume_eV": -3.45, "hydrostatic_bulk_modulus_GPa": 139}, "structure": {"cell": {"a": 10.011}, "sites": [["Pd", "4a", 0, 0, 0], ["In", "24e", 0.2525, 0, 0], ["Ga", "8c", 0.25, 0.25, 0.25], ["O", "32f", 0.3587, 0.3587, 0.3587]], "relaxed_in": "r²SCAN", "starting_structure": "a guess, made by putting other elements into another crystal's structure, and relaxing or resizing it with learned potentials"}, "ground_state": {"method": "r²SCAN", "program": "dft", "energy_above_hull_meV_per_atom": 0, "band_gap_eV": 1.3, "magnetic_order": "none"}, "notes_on_the_results": {"notes": ["With 2% less and more volume (steps of 0.02 in ln V), and the shape and atoms relaxed, the pressure changes by +2.91 and −2.64 GPa, which is a bulk modulus of 139 GPa.", "The r²SCAN gap changes by +73 meV when squeezed and by −72 meV when stretched, so dE/d ln V is −3.64 eV and dE/dP is 26.2 meV per GPa.", "The least direct gap changes by +70 meV when squeezed and by −68 meV when stretched, so its dE/d ln V is −3.45 eV and its dE/dP is 24.9 meV per GPa."]}, "run_times": {"this_property": ["r²SCAN relaxation in a fixed cell, 3 runs (17 atoms, 6×6×6 k-mesh): from 9 s (1 step) to 13 s (3 steps) on 16 vCPUs (AMD EPYC), summing to 33 s.", "r²SCAN single point with band energies, 3 runs (17 atoms, 4×4×4 k-mesh, bands at 8 k-points): 8 to 12 s each on 4 vCPUs (AMD EPYC), summing to 29 s.", "Together these used 11 vCPU-minutes."]}}